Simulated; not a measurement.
{"formula": "Ru3Rh", "space_group": "P6_3/mmc", "property": "relaxed structure and formation energy", "method": {"name": "r²SCAN", "program": "dft", "known_error": "On alloys and other crystals with few anions or none in our tests, it missed measured formation enthalpies by 0.05 eV per atom and volumes by 1.5% on average. Its competing phases and elements may have used one too. Put on one zero, their energies agreed within 0.13 meV per atom in nine of ten, but about one magnetic run in fifty ended in another state."}, "notes": ["A learned potential took the relaxation's first steps, and DFT finished it. No distortion of lower symmetry was looked for, except any that an order of spins or orbitals brings, so the crystal may be unstable against one.", "The hull is built from a list of measured and predicted phases of these elements, in the same method. Most of those were relaxed by a learned potential and then loosely by DFT, which in a few left the potential's cell as it was.", "In our tests the cohesive energies of 22 transition metals missed by 0.4 eV per atom on average, and a compound carries its elements' errors in proportion.", "The states at the Fermi level are averaged over about 0.1 eV.", "The formation energy is relative to hcp Ru and fcc Rh.", "Our list of phases has no other structure of this formula, so none was compared.", "The relaxed crystal is itself among the listed phases, one from the Materials Project."], "values": {"formation_energy_eV_per_atom": 0.006, "energy_above_hull_meV_per_atom": 12, "cohesive_energy_eV_per_atom": 6.08, "band_gap_eV": 0.0, "states_at_fermi_level_per_eV_per_atom": 0.85, "unenhanced_sommerfeld_coefficient_mJ_per_K2_per_mol_of_atoms": 2.01, "density_g_per_cm3": 12.46, "volume_Å3_per_atom": 13.53, "magnetic_order": "none", "dimensions_of_bonding": 3, "is_polar": false, "nearest_neighbours_Å": {"Ru–Ru": 2.64, "Ru–Rh": 2.65}, "neighbours": {"Ru": "8 Ru (4 at 2.64, 2 at 2.70 and 2 at 2.71 Å) and 4 Rh (2 at 2.65 and 2 at 2.70 Å) [anticuboctahedron]", "Rh": "12 Ru (6 at 2.65 and 6 at 2.70 Å) [anticuboctahedron]"}, "shortest_distances_of_other_pairs_Å": {"Rh–Rh": 3.78}, "lowest_mixture_of_other_formulas": [{"formula": "Ru2Rh", "space_group": "Cmcm", "share_of_atoms": 0.75, "formation_energy_eV_per_atom": -0.008, "structure_is_from": "Alexandria"}, {"formula": "Ru", "share_of_atoms": 0.25}], "energy_above_that_mixture_meV_per_atom": 12}, "structure": {"cell": {"a": 5.409, "c": 4.271}, "sites": [["Ru", "6h", 0.8336, 0.6672, 0.25], ["Rh", "2c", "1/3", "2/3", 0.25]], "relaxed_in": "r²SCAN", "before_relaxation": {"source": "a calculated one from the Materials Project", "space_group": "P6_3/mmc", "cell": {"a": 5.411, "c": 4.285}, "sites": [["Ru", "6h", 0.8334, 0.6668, 0.25], ["Rh", "2c", "1/3", "2/3", 0.25]]}}, "notes_on_the_results": {"notes": ["No lower state came from starting with parallel or opposed spins."]}, "run_times": {"relaxation_and_ground_state": ["The learned potential PET-MAD, first guess at the structure, which DFT may not use (8 atoms): 10 s on 4 vCPUs (Intel Xeon).", "r²SCAN single point, 12 runs: from 6 s (8 atoms, 392 k-points, spin-polarised, light settings) to 27 s (16 atoms, 192 k-points, spin-polarised, light settings) on 4 vCPUs, summing to 2.5 min.", "r²SCAN relaxation, 2 runs (8 atoms): 8 s (441 k-points, 6 steps) and 16 s (972 k-points, 4 steps) on 4 vCPUs.", "r²SCAN single point with band energies (8 atoms, 576 k-points, bands at 166 k-points): 9 s on 4 vCPUs (AMD EPYC 9R45).", "Together these used 13 vCPU-minutes."]}}